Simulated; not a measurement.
{"formula": "Cs2Mn(SO4)2·6H2O", "space_group": "P2_1/c", "property": "refractive index and optical absorption", "method": {"name": "r²SCAN+U by independent particles, moved to HSE06's gap, without excitons, local fields, phonons or spin–orbit coupling", "program": "dft", "known_error": "We have no test on magnets, and in our tests on 54 other crystals with direct gaps over 1.2 eV, it missed the refractive index measured below the gap by 3% on average."}, "notes": ["In a magnet one shift for all transitions is crude, and those within an ion's own shell, which colour many such crystals, are missing.", "The onsets share the error of HSE06's gap. We have no test on such salts of divalent manganese, and in our tests on ten ionic halides without moments, to which it gave 4 to 6 eV, HSE06 was 1.1 to 2.6 eV narrower than the measured band gap.", "The remaining notes are on the crystal's structure and ground state.", "In our tests on oxides of divalent Mn or Ni, the gap in r²SCAN with a U was mostly too narrow, by up to 1.8 eV.", "r²SCAN+U can choose the wrong magnetic order, or give one to a crystal that really has none."], "caution": "The crystal's structure or ground state is in some doubt; see the notes after the results.", "structure": {"cell": {"a": 6.388, "b": 12.946, "c": 9.388, "beta": 107.11}, "sites": [["Cs", "4e", 0.3546, 0.1441, 0.6324], ["Mn", "2a", 0, 0, 0], ["H", "4e", 0.0247, 0.6867, 0.6576], ["H", "4e", 0.079, 0.6011, 0.7814], ["H", "4e", 0.0899, 0.1312, 0.2426], ["H", "4e", 0.3182, 0.6442, 0.5205], ["H", "4e", 0.321, 0.1023, 0.219], ["H", "4e", 0.3443, 0.5661, 0.4014], ["S", "4e", 0.2612, 0.6441, 0.1025], ["O", "4e", 0.0013, 0.1138, 0.8237], ["O", "4e", 0.0613, 0.6811, 0.1376], ["O", "4e", 0.1649, 0.1149, 0.1683], ["O", "4e", 0.2007, 0.5783, 0.9681], ["O", "4e", 0.304, 0.5704, 0.4943], ["O", "4e", 0.3919, 0.7338, 0.08], ["O", "4e", 0.3977, 0.5821, 0.2299]], "relaxed_in": "r²SCAN+U (U = 1.7 eV on Mn)", "starting_structure": "a calculated one from the Materials Project"}, "values": {"refractive_index_at_long_wavelengths": 1.52, "electronic_permittivity": 2.3, "refractive_index_at_589_nm": 1.53, "refractive_index_at_589_nm_by_polarisation": {"at 31° from a": 1.52, "along b": 1.53, "at 14° from c": 1.53}, "birefringence_at_long_wavelengths": 0.011, "birefringence_at_589_nm": 0.011, "abbe_number": 77, "onset_of_direct_absorption_at_1_per_μm_eV": 7.3, "onset_above_band_gap_eV": 1.88, "onset_of_direct_absorption_at_10_per_μm_eV": 8.73, "direct_absorption_at_589_nm_per_μm": 0, "efficiency_of_an_ideal_solar_cell_0.5_μm_thick_by_direct_absorption_percent": 0.0}, "measured": ["Measured: refractive index 1.4966 (Tutton salt, single crystal, at 589.3 nm, middle principal value, 298 K, prism method).", "Measured: refractive index 1.5025 (Tutton salt, single crystal, at 589.3 nm, greatest principal value, 298 K, prism method).", "Measured: refractive index 1.4999 (Tutton salt, single crystal, at 656.3 nm, greatest principal value, 298 K, prism method).", "Measured: size of the birefringence 0.0079 (monoclinic Tutton's salt, single crystal, at 589 nm)."], "ground_state": {"method": "r²SCAN+U", "program": "dft", "energy_above_hull_meV_per_atom": 0, "magnetic_order": "ferromagnetic", "kind_of_order_is_decided_in_this_method": false}, "notes_on_the_results": {"notes": ["Every transition is moved up by 1.11 eV, which makes the least direct gap 5.44 eV, as in HSE06. The band gap in HSE06 is 5.42 eV, and without phonons nothing is absorbed between the two.", "The transition across r²SCAN+U's least direct gap, at Γ, is forbidden or nearly so: its Kane energy 2|p|²/m is under 0.01 eV. The first transition at that point whose mean Kane energy is 1 eV or more lies 2.88 eV higher.", "Direct absorption that is under 1 per μm, but can still matter in a thick piece, begins at the least direct gap of 5.44 eV.", "Some polarisation reaches 1 per μm at 7.23 eV, and at 7.41 eV all of them do, a spread of 0.18 eV. The first polarisation lies at 32° from c and the last at 31° from c, 63° apart.", "Up to 12 eV, the mean ε₂, smoothed by 0.1 eV, has a peak of 2.3 at 11.4 eV.", "The remaining notes are on the crystal's structure and ground state.", "The magnetic order is undecided, since the lowest states are too close to rank with confidence.", "The gap depends on the order: in r²SCAN+U and on the same k-points, another state, with opposed spins and no net moment, has a gap that is 0.07 eV wider."]}, "run_times": {"this_property": ["HSE06 single point with band energies (62 atoms, 8 k-points, bands at 4 k-points, spin-polarised): 47 s on 32 vCPUs (AMD EPYC).", "r²SCAN+U single point with independent-particle optics (62 atoms, 63 k-points, 323 bands, k·p interpolation between the k-points, spin-polarised): 3.3 min on 16 vCPUs (AMD EPYC).", "r²SCAN+U single point with independent-particle optics (62 atoms, 63 k-points, 1 k-point for the optics, 110 empty bands, spin-polarised): 2.1 min on 16 vCPUs (Intel Xeon).", "Together these used 1.8 vCPU-hours."]}}